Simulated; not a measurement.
{"formula": "CsPbCl3", "space_group": "Pm-3m", "property": "the gap and the moments in HISS, a hybrid with two range separations", "method": {"name": "a middle-range hybrid, starting from the crystal as relaxed in r²SCAN+rVV10", "program": "dft", "run_in": "HISS", "in_general": "HISS has exact exchange only at middle range (Lucero et al., 2012). Spin–orbit coupling and zero-point motion are left out. Allowing for those, in our tests it usually beat HSE06 in main-group semiconductors above 1.5 eV (tetrahedral ones mostly within 0.3), copper and silver halides, and wide-gap ionic crystals, though there it stays too narrow. Narrower gaps were too wide, and transition-metal oxides' by up to 3 eV. The DFT code gives the levels and the moments, and our own scripts find the band edges among them.", "caveats": ["Spin–orbit coupling, which is left out, may narrow this gap. In our tests on 186 insulators with lead, pooled over methods from PBE and r²SCAN to hybrids and G₀W₀, it took 0.3 eV off the gap in the median, and up to 1.4.", "The authors of HISS fitted its three parameters partly to the band gaps of a small set of solids, and this crystal may have been among them."]}, "notes": ["The DFT code calculated the crystal as relaxed in r²SCAN+rVV10, with no atom moved, in HISS, which has exact exchange only at middle range, on PBE: at most 36%, where two electrons are 0.8 Å apart, and none where they meet or are far apart."], "structure": {"cell": {"a": 5.627}, "sites": [["Cs", "1a", 0, 0, 0], ["Pb", "1b", 0.5, 0.5, 0.5], ["Cl", "3c", 0, 0.5, 0.5]], "relaxed_in": "r²SCAN+rVV10", "starting_structure": "a calculated one from the Materials Project"}, "values": {"band_gap_by_HISS_in_eV": 2.91, "excess_of_the_least_direct_gap_over_the_band_gap_by_HISS_in_eV": 0}, "notes_on_the_results": {"notes": ["Band gap (HISS): 2.91 eV, direct, at R. Spin–orbit coupling, which is left out, may narrow this gap. In our tests on 186 insulators with lead, pooled over methods from PBE and r²SCAN to hybrids and G₀W₀, it took 0.3 eV off the gap in the median, and up to 1.4. r²SCAN+rVV10's own gap is 2.31 eV, and direct."]}, "run_times": {"this_calculation": ["HISS single point (5 atoms, 54 k-points): 9 s on 16 vCPUs (AMD EPYC)."]}}